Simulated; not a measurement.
{"formula": "Pd2AuZn6", "space_group": "P-62m", "property": "plasma frequency and Fermi velocity", "method": {"name": "r²SCAN", "program": "The DFT code and BoltzTraP2 26.3.1", "known_error": "In our tests on 28 metals, its plasma frequencies missed the measured ones by 13% in the median and were mostly too high, most of all in the magnets Fe and FeSn, at 1.7 and 2.6 times the measured."}, "notes": ["BoltzTraP2 interpolated the bands from 357 irreducible k-points. The sums over the Fermi surface are at 300 K, without spin–orbit coupling. The plasma frequency is Drude's, unscreened. All electrons are taken to have one mean free path λ, which isn't calculated. Correlations that make electrons heavier are left out."], "structure": {"cell": {"a": 7.383, "c": 2.801}, "sites": [["Pd", "2c", "1/3", "2/3", 0], ["Au", "1b", 0, 0, 0.5], ["Zn", "3f", 0.3073, 0, 0], ["Zn", "3g", 0.625, 0, 0.5]], "relaxed_in": "r²SCAN", "starting_structure": "a calculated one from the Alexandria database"}, "values": {"plasma_frequency_eV": 6.77, "rms_fermi_velocity_1e5_m_per_s": 9.53, "resistivity_times_mean_free_path_1e-16_ohm_m2": 11.4, "lowest_plasma_frequency_eV": 5.59, "highest_plasma_frequency_eV": 7.29, "resistivity_times_mean_free_path_along_best_axis_1e-16_ohm_m2": 10.7, "resistivity_times_mean_free_path_along_worst_axis_1e-16_ohm_m2": 12.8}, "ground_state": {"method": "r²SCAN", "program": "dft", "energy_above_hull_meV_per_atom": 70, "magnetic_order": "none"}, "notes_on_the_results": {"notes": ["The plasma frequency is 7.29 eV in the ab plane and 5.59 along c, with a root mean square of 6.77. On their own k-mesh, these sums have 0.28 states per eV and atom at the Fermi level.", "The resistivity times λ is 10.7 × 10⁻¹⁶ Ω m² in the ab plane and 12.8 along c, with a harmonic mean of 11.4."]}, "run_times": {"this_property": ["r²SCAN single point with band energies, 2 runs (9 atoms, 378 k-points): 25 s (bands at 72 k-points) and 33 s (bands at 144 k-points) on 4 vCPUs (AMD EPYC).", "r²SCAN single point with band energies, 3 runs (9 atoms, 378 k-points): from 18 s (bands at 357 k-points) to 19 s (bands at 320 k-points) on 16 vCPUs (AMD EPYC), summing to 56 s.", "BoltzTraP2, band interpolation and Boltzmann transport, 3 runs (9 atoms, 5 bands): from 11 s (72 irreducible k-points) to 13 s (357 irreducible k-points) on 4 vCPUs (AMD EPYC), summing to 35 s.", "Together these used 21 vCPU-minutes."]}}